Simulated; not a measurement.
{"formula": "KGaI4", "space_group": "P2_1/c", "property": "electric field gradients and quadrupole couplings", "method": {"name": "r²SCAN+rVV10", "program": "dft", "known_error": "In our tests on 74 crystals, 83 quadrupole couplings of various elements lay typically 10% from the measured ones, and within 25% four times in five, though small ones can be far off."}, "notes": ["The gradients are for atoms at rest. Vzz is the tensor's principal value of largest size. A coupling is the size of eQVzz/h, for the isotope's tabulated quadrupole moment Q (Stone, IAEA, INDC(NDS)-0833, 2021). A site's number counts its element's sites in the structure's order.", "Spin–orbit coupling is left out, which can move the gradients at and beside I. In our tests it moved some heavy elements' by next to nothing, and Bi's in Bi₂Se₃ by over half.", "The remaining notes are on the crystal's structure and ground state.", "The gap of a halide in r²SCAN+rVV10 is typically 25 to 35% too narrow, by our tests.", "With spin–orbit coupling a gap in r²SCAN+rVV10 is usually too narrow, so it needn't be nearer the real one than the gap without."], "caution": "The crystal's structure or ground state is in some doubt; see the notes after the results.", "structure": {"cell": {"a": 8.053, "b": 7.803, "c": 16.067, "beta": 96.56}, "sites": [["K", "4e", 0.2403, -0.0055, 0.1419], ["Ga", "4e", 0.2578, 0.6393, 0.3613], ["I", "4e", 0.0798, 0.7335, 0.9689], ["I", "4e", 0.0758, 0.6026, 0.2202], ["I", "4e", 0.3626, 0.1567, 0.912], ["I", "4e", 0.4933, 0.6484, 0.8398]], "relaxed_in": "r²SCAN+rVV10", "starting_structure": "a measured one from the Crystallography Open Database"}, "values": {"sites": {"K": {"Vzz_1e21_V_per_m2": -0.34, "asymmetry": 0.35, "isotope": "39K", "quadrupole_coupling_size_MHz": 0.501, "highest_NQR_line_MHz": 0.256}, "Ga": {"Vzz_1e21_V_per_m2": -0.78, "asymmetry": 0.53, "isotope": "69Ga", "quadrupole_coupling_size_MHz": 3.22, "highest_NQR_line_MHz": 1.68}, "I1": {"Vzz_1e21_V_per_m2": 55.5, "asymmetry": 0.06, "Vzz_axis": "towards a neighbouring Ga", "isotope": "127I", "quadrupole_coupling_size_MHz": 923, "highest_NQR_line_MHz": 277}, "I2": {"Vzz_1e21_V_per_m2": 56.1, "asymmetry": 0.21, "Vzz_axis": "towards a neighbouring Ga", "isotope": "127I", "quadrupole_coupling_size_MHz": 932, "highest_NQR_line_MHz": 277}, "I3": {"Vzz_1e21_V_per_m2": 59.9, "asymmetry": 0.16, "Vzz_axis": "towards a neighbouring Ga", "isotope": "127I", "quadrupole_coupling_size_MHz": 996, "highest_NQR_line_MHz": 297}, "I4": {"Vzz_1e21_V_per_m2": 56.9, "asymmetry": 0.15, "Vzz_axis": "towards a neighbouring Ga", "isotope": "127I", "quadrupole_coupling_size_MHz": 946, "highest_NQR_line_MHz": 283}}}, "ground_state": {"method": "r²SCAN+rVV10", "program": "dft", "energy_above_hull_meV_per_atom": 0, "magnetic_order": "none"}, "notes_on_the_results": {"notes": ["By Löwdin's projections, I2's p orbital along the axis of Vzz holds 1.48 electrons, and the two across it 1.91 each on average; I3's p orbital along the axis of Vzz holds 1.46 electrons, and the two across it 1.91 each on average; I4's p orbital along the axis of Vzz holds 1.48 electrons, and the two across it 1.91 each on average. These counts move charge from anions to cations, so they compare only between sites with like neighbours, and to about 0.03 electron. In our tests such counts followed large changes of a gradient, but not always those of about 10%.", "The remaining notes are on the crystal's structure and ground state.", "The ground state's band edges weren't searched for again with spin–orbit coupling, so its gap with that may be too wide."]}, "run_times": {"this_property": ["r²SCAN+rVV10 single point with electric field gradients (24 atoms, 40 k-points): 26 s on 16 vCPUs (AMD EPYC).", "r²SCAN+rVV10 single point (24 atoms, 40 k-points): 38 s on 16 vCPUs (AMD EPYC).", "Together these used 17 vCPU-minutes."]}}